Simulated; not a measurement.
{"formula": "LaYTe3", "space_group": "Cmcm", "property": "dielectric response", "method": {"name": "r²SCAN perturbation theory for the field, and r²SCAN+rVV10 finite displacements for the vibrations, at 0 K", "program": "dft", "known_error": "In our tests against measurements, in r²SCAN, electronic permittivities of main-group and closed-shell compounds were typically 4% too high (65 crystals), and static ones under 20 were 4% off (85, mostly measured at room temperature)."}, "notes": ["In our tests on crystals that have gaps under 1.5 eV and no Pb or Bi, the electronic permittivity was up to 40% off.", "The indices and the reflectance, at normal incidence, hold well below the gap and above the vibrations, and the polarisability is by Clausius and Mossotti's relation. A single permittivity is a mean over directions, and the single index and the reflectance follow from the mean electronic permittivity. The principal indices are listed lowest first, and the birefringence is their spread.", "Tensors have x along a and y in the plane of a and b, and a Born tensor is that of the atom at its site's listed position, with a row for each direction of the field. An element's sites are numbered in the structure's order.", "The listed frequencies are harmonic, at Γ and transverse, with each degenerate set given once. Stability away from Γ wasn't calculated.", "The remaining notes are on the crystal's structure and ground state.", "With spin–orbit coupling a gap in r²SCAN+rVV10 is usually too narrow, so it needn't be nearer the real one than the gap without."], "caution": "Some of these results are doubtful; see the notes after them.", "values": {"static_permittivity": 18.9, "electronic_permittivity": 9.39, "ionic_permittivity": 9.47, "refractive_index": 3.07, "principal_refractive_indices": [3.031, 3.04, 3.123], "birefringence": 0.092, "reflectance_below_the_gap": 0.258, "electronic_polarisability_Å3_per_formula_unit": 29.6, "static_permittivity_tensor": [[20.2, 0, 0], [0, 17.2, 0], [0, 0, 19.2]], "electronic_permittivity_tensor": [[9.75, 0, 0], [0, 9.19, 0], [0, 0, 9.24]], "born_charges_e": [{"site": "La", "mean": 4.14, "tensor": [[4.59, 0, 0], [0, 3.82, 0], [0, 0, 4.02]]}, {"site": "Y", "mean": 4.06, "tensor": [[4.33, 0, 0], [0, 4.12, -0.83], [0, -0.32, 3.72]]}, {"site": "Te1", "mean": -2.67, "tensor": [[-2.16, 0, 0], [0, -2.75, 0], [0, 0, -3.08]]}, {"site": "Te2", "mean": -2.77, "tensor": [[-3.38, 0, 0], [0, -2.59, 0.57], [0, 0.87, -2.33]]}], "infrared_active_frequencies_cm-1": [46, 62, 66, 69, 95, 98, 111, 131, 133, 159, 171, 181, 189], "permittivity_that_each_adds": [0.71, 0.02, 0.13, 0.61, 0.01, 1.83, 0.45, 2.91, 1.5, 0.24, 0.51, 0.05, 0.51], "other_optical_frequencies_cm-1": [49, 50, 54, 67, 79, 95, 98, 109, 123, 125, 127, 129, 135, 154], "highest_polar_longitudinal_frequency_cm-1": 210}, "structure": {"cell": {"a": 4.362, "b": 14.216, "c": 10.85}, "sites": [["La", "4c", 0, 0.25, 0.25], ["Y", "4a", 0, 0, 0], ["Te", "4c", 0, 0.9134, 0.25], ["Te", "8f", 0, 0.3549, 0.562]], "relaxed_in": "r²SCAN+rVV10", "starting_structure": "a calculated one from the Alexandria database"}, "ground_state": {"method": "r²SCAN+rVV10", "program": "dft", "energy_above_hull_meV_per_atom": 5, "magnetic_order": "none"}, "notes_on_the_results": {"notes": ["The least direct gap is only 0.77 eV in r²SCAN+rVV10, whose gaps are usually too narrow, so the electronic permittivity and the figures that grow with it may be too large. In our tests r²SCAN's ε∞ was 7% above measurement in GaAs, but 29% in Cu₂O, whose band edge has d states.", "Of the 9.47 that the ions add to the mean permittivity, 2.91 comes from the vibration at 131 cm⁻¹ (kinetic energy 47% Y, 42% Te and 11% La), 1.83 from that at 98 cm⁻¹ (51% La and 42% Te) and 1.50 from that at 133 cm⁻¹ (56% La and 43% Te). The lowest vibration that adds 0.1 or more is at 46 cm⁻¹ (70% Te, 15% Y and 15% La), and adds 0.71. The polar vibrations' mean frequency, weighted by what each adds and taken over inverse squares, is 96 cm⁻¹.", "The lowest optical vibration's kinetic energy is 70% Te, 15% Y and 15% La, and the highest one's 56% Y and 44% Te.", "Spin–orbit coupling more than halves the gap in r²SCAN+rVV10, so these values, which leave it out, may be far off.", "The structure's symmetry forbids piezoelectricity.", "The remaining notes are on the crystal's structure and ground state.", "In r²SCAN+rVV10, a gap as narrow as this crystal's is often half the real one, or less."]}, "run_times": {"this_property": ["r²SCAN+rVV10 finite-difference Γ-point phonons with their ground state (10 atoms, 108 k-points): 1.9 min on 16 vCPUs (AMD EPYC).", "r²SCAN DFPT permittivity and Born charges with their ground state (10 atoms, 108 k-points, further k-points of its own for the field's response): 87 s on 16 vCPUs (AMD EPYC).", "Together these used 53 vCPU-minutes."]}}